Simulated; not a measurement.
{"formula": "Y3Ga5O12", "space_group": "Ia-3d", "property": "lattice thermal conductivity", "of": {"temperature_K": 300}, "method": {"name": "the phonons' Boltzmann equation with three-phonon, four-phonon and isotope scattering, and wave-like tunnelling between branches, on forces from r²SCAN", "program": "The DFT code, phono3py 4.13 and FourPhonon 1.3, with our own scripts for the force constants and the isotopes' scattering", "known_error": "In our test of r²SCAN near 300 K on 44 crystals that are bonded in three dimensions, it lay typically 13% above single crystals' measured values and 50% above polycrystals', and one in ten was off by a factor of 2. Our tests used an earlier version of our scripts."}, "notes": ["The conductivity is a mean over directions, for the perfect lattice as it is at 0 K, whether or not that survives to this temperature.", "The force constants were fitted to the forces in 18 randomly displaced supercells, with Born charges found by perturbation theory with r²SCAN.", "The strongest bonds set the cubic forces' share, which says little of a loosely held atom.", "The carriers' medians are weighted by the heat that each mode carries, and that of the free path needn't be the product of the other two. These medians follow whichever modes still carry the heat, so more scattering can raise them.", "Branches are counted from the lowest at each wavevector.", "The phonons' mesh has 125 wavevectors, and a listed mode's share of the heat is that of all its equivalent wavevectors together. The modes nearest Γ also stand for the longer waves that the mesh misses, so their shares, and those of the lowest frequencies, depend on the mesh.", "Tunnelling between branches is in the conductivity, and is left out of the shares of the heat and of the medians. Tunnelling isn't calculated again for any figure in grains, with one isotope or without four-phonon scattering.", "The grains' walls are taken to scatter every phonon.", "Wavevectors q are in the reciprocal axes of the conventional cell.", "The remaining notes are on the crystal's structure and ground state.", "The gap in r²SCAN is typically 20 to 30% too narrow, by our tests."], "values": {"conductivity_W_per_m_K": 8.4, "isotopically_pure_conductivity_W_per_m_K": 8.4, "conductivity_in_100_nm_grains_W_per_m_K": 4.2, "lattice_thermal_diffusivity_mm2_per_s": 3.1, "isochoric_heat_capacity_MJ_per_m3_K": 2.73, "heat_carriers": {"median_free_path_nm": 110, "median_speed_km_per_s": 3.7, "median_lifetime_ps": 32, "percent_of_heat_capacity_that_carries_half_the_heat": 0.31}, "frequency_below_which_heat_is_carried_cm-1": {"50%": 53, "90%": 114}, "percent_of_heat_by_frequency_cm-1": {"0 to 40": 24, "40 to 60": 40, "60 to 80": 11, "80 to 100": 12, "100 to 120": 4, "120 to 140": 1, "140 to 160": 1, "160 to 180": 1, "180 to 200": 1, "over 200": 4}, "percent_of_heat_by_branch": {"1": 21, "2": 34, "3": 29, "4": 2, "5": 1, "6": 2, "7 to 240": 12}, "modes_that_carry_the_most_heat": [{"branch": 3, "at": "q = (1/5, 1/5, 0)", "equivalent_wavevectors": 12, "frequency_cm-1": 55, "speed_km_per_s": 7.0, "lifetime_ps": 36, "percent_of_heat": 18.1}, {"branch": 2, "at": "q = (1/5, 1/5, 0)", "equivalent_wavevectors": 12, "frequency_cm-1": 31, "speed_km_per_s": 3.9, "lifetime_ps": 100, "percent_of_heat": 16.8}, {"branch": 1, "at": "q = (1/5, 1/5, 0)", "equivalent_wavevectors": 12, "frequency_cm-1": 29, "speed_km_per_s": 3.8, "lifetime_ps": 52, "percent_of_heat": 7.7}, {"branch": 3, "at": "q = (2/5, 1/5, 1/5)", "equivalent_wavevectors": 24, "frequency_cm-1": 92, "speed_km_per_s": 6.3, "lifetime_ps": 12, "percent_of_heat": 7.1}, {"branch": 2, "at": "q = (2/5, 1/5, 1/5)", "equivalent_wavevectors": 24, "frequency_cm-1": 51, "speed_km_per_s": 3.6, "lifetime_ps": 32, "percent_of_heat": 6.5}, {"branch": 1, "at": "q = (2/5, 1/5, 1/5)", "equivalent_wavevectors": 24, "frequency_cm-1": 51, "speed_km_per_s": 3.6, "lifetime_ps": 24, "percent_of_heat": 4.8}, {"branch": 2, "at": "q = (3/5, 1/5, 0)", "equivalent_wavevectors": 24, "frequency_cm-1": 65, "speed_km_per_s": 3.3, "lifetime_ps": 23, "percent_of_heat": 3.5}, {"branch": 2, "at": "q = (2/5, 0, 0)", "equivalent_wavevectors": 6, "frequency_cm-1": 43, "speed_km_per_s": 3.7, "lifetime_ps": 55, "percent_of_heat": 3.3}], "heat_capacity_weighted_anharmonic_linewidth_percent_of_frequency": 1.8, "cubic_forces_at_classical_thermal_displacements_percent_of_harmonic": 15, "four_phonon_percent_of_heat_carrying_phonons_scattering": 3, "tunnelling_percent_of_conductivity": 12}, "measured": ["The measured thermal conductivity of the lattice is 9 W/(m K) (quoted by Santonocito et al., Scientific Reports, 2024).", "Defects scatter too, so a real sample's value tends to lie below a perfect crystal's.", "Measured: thermal conductivity 9 W/(m K) (garnet, 298 K, undoped).", "Measured: thermal conductivity 9 W/(m K) (garnet)."], "structure": {"cell": {"a": 12.282}, "sites": [["Y", "24c", 0.125, 0, 0.25], ["Ga", "16a", 0, 0, 0], ["Ga", "24d", 0.375, 0, 0.25], ["O", "96h", 0.0276, 0.0552, 0.6499]], "relaxed_in": "r²SCAN", "starting_structure": "a measured one from the Crystallography Open Database"}, "ground_state": {"method": "r²SCAN", "program": "dft", "energy_above_hull_meV_per_atom": 0, "magnetic_order": "none"}, "notes_on_the_results": {"notes": ["The isotopes' scattering is by Tamura's formula, with each atom's density of modes from our own sum over 4,166 wavevectors, in place of phono3py's widths.", "The conductivity may not be converged, since the mesh of phonons has only 125 wavevectors.", "The conductivity would be 3% higher without four-phonon scattering, and unchanged in the relaxation-time approximation.", "Our own correction for the longest sound waves, which phono3py's mesh samples poorly, gives 20% of the conductivity.", "A separate calculation of its harmonic spectrum, by frozen waves, found no imaginary mode at its own wavevectors."]}, "run_times": {"this_property": ["Drawing of randomly displaced supercells: 6 s on 4 vCPUs (Intel Xeon).", "r²SCAN single point, 11 runs: from 31 s (320 atoms, 1 k-point) to 2.5 min (400 atoms, 2 k-points) on 16 vCPUs, summing to 15 min.", "r²SCAN single point (400 atoms, 1 k-point): 3 s on one H100 GPU.", "r²SCAN single point, 10 runs: from 60 s (240 atoms, 2 k-points) to 5.3 min (320 atoms, 1 k-point) on 4 vCPUs, summing to 27 min.", "r²SCAN DFPT permittivity and Born charges with their ground state (80 atoms, 3×3×3 k-mesh, 3×3×3 k-mesh for the density and further k-points of its own for the field's response): 5 s on one H100 GPU.", "phono3py and FourPhonon, phonon Boltzmann transport with three-phonon scattering and randomly sampled four-phonon processes, after a fit of force constants to given forces (80 atoms, 125 three-phonon q-points): 9.4 min on 60 vCPUs (AMD EPYC).", "Together these used 15 vCPU-hours and 8 s of an H100."]}}